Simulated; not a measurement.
{"formula": "Hg2CdTe2S", "space_group": "Cmc2_1", "property": "spin–orbit splittings at the band edges", "method": {"name": "r²SCAN with spin–orbit coupling", "program": "dft", "known_error": "In our tests on 11 semiconductors with no atom heavier than tellurium, r²SCAN's split-off energies were typically 5% under the measured ones (in Carrier and Wei, arXiv:cond-mat/0403409), while its gaps are usually too narrow, and its spin splittings have had only one test against measurement (Sakano et al., arXiv:1205.3005)."}, "notes": ["The bands, and so the gap, were made self-consistent with spin–orbit coupling, with no atom moved.", "The remaining notes are on the crystal's structure and ground state.", "The ground state's two gaps alone don't show whether spin–orbit coupling has inverted the bands.", "With spin–orbit coupling a gap in r²SCAN+rVV10 is usually too narrow, unless the bands are inverted, so it needn't be nearer the real one than the gap without."], "caution": "Some of these results are doubtful; see the notes after them.", "values": {"r²SCAN_gap_without_the_coupling_eV": 0.24, "r²SCAN_gap_with_the_coupling_eV": 0.09, "valence_top_at": "Γ", "conduction_bottom_at": "Γ", "valence_spin_splitting_meV": 0, "valence_spin_splitting_coefficient_α_eV_Å": 0.09, "conduction_spin_splitting_meV": 0, "conduction_spin_splitting_coefficient_α_eV_Å": 0.28}, "structure": {"cell": {"a": 13.361, "b": 7.68, "c": 7.307}, "sites": [["Hg", "8b", 0.1575, 0.1805, 0], ["Cd", "4a", 0, 0.3595, 0.4562], ["Te", "8b", 0.1608, 0.1709, 0.6125], ["S", "4a", 0, 0.3436, 0.1097]], "relaxed_in": "r²SCAN+rVV10", "starting_structure": "a calculated one from the Alexandria database"}, "ground_state": {"method": "r²SCAN+rVV10", "program": "dft", "energy_above_hull_meV_per_atom": 56, "magnetic_order": "none"}, "notes_on_the_results": {"notes": ["In so narrow a gap the coupling may have inverted the bands, which this calculation doesn't check.", "r²SCAN's gap with the coupling, 0.09 eV, is well under HSE06's with spin–orbit coupling, 0.47, which can make the spin splittings many times too large.", "Without the coupling, the valence edge at Γ has three levels within 138 meV. With it, the second pair of levels there lies 55 meV lower than the first, and the third 577 meV lower. The closest fit to one threefold level has a split-off energy of 538 meV. That doesn't count as a value, since the coupling may have carried them past the other edge.", "Without the coupling, the conduction edge isn't a threefold level that lies clear of the other bands, so it gets no split-off energy.", "Spins at the valence edge: the band's two branches lie within 1 meV of each other. Near Γ they part by 2αk, with a linear coefficient α of 0.09 eV Å along [1 0 0], 0.05 along [0 1 0], and next to nothing at right angles to both. The spins keep mostly to one axis, along [0 1 0]. Their component along it makes up 99% of their squared length, with each direction of k weighted by its splitting squared. But the spin–orbit field that splits the branches keeps less to one axis than the spins do, since they follow it more fully along some axes than along others. The field's share, which is the largest α² over the sum of α² along α's three principal axes, is 73%, and counts as the overall share. Rashba's pattern makes up 42% of the spins' squared length, with the same weights.", "Spins at the conduction edge: the band's two branches lie within 1 meV of each other. Near Γ they part by 2αk, with a linear coefficient α of 0.28 eV Å along [0 1 0], 0.24 along [1 0 0], and next to nothing at right angles to both. The spins circle round the point at right angles to k, in Rashba's pattern. Their component along any one axis makes up at most 59% of their squared length, with each direction of k weighted by its splitting squared. Rashba's pattern makes up 99% of the spins' squared length, with the same weights.", "The remaining notes are on the crystal's structure and ground state.", "In r²SCAN+rVV10, a gap as narrow as this crystal's is often half the real one, or less."]}, "run_times": {"this_property": ["r²SCAN single point, 2 runs (12 atoms): 11 s (36 k-points) and 25 s (5×5×5 k-mesh) on 4 vCPUs (AMD EPYC 9R45).", "r²SCAN single point with band energies, 2 runs (12 atoms, 72 k-points): 18 s (bands at 4 k-points) and 70 s (bands at 76 k-points) on 4 vCPUs.", "r²SCAN single point with band energies (12 atoms, 72 k-points, bands at 4 k-points): 7 s on 16 vCPUs (AMD EPYC).", "r²SCAN+SOC single point with band energies (12 atoms, 48 k-points, with a search for the band edges over many further k-points): 70 s on 16 vCPUs (AMD EPYC).", "Together these used 29 vCPU-minutes."]}}